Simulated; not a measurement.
{"material": "amorphous Ta₈₀Pb₂₀ oxide", "nominal_atomic_percent": {"O": 68.75, "Pb": 6.25, "Ta": 25.0}, "how_its_cells_were_made": "The learned potential PET-MAD-S 1.6 cooled 6 melts of about 96 atoms (starting temperature 4000 to 4500 K) at 87 to 98 K/ps, with its pressure corrected to DFT's, to 45% of their starting temperature, and then to 300 K in a few ps. VASP, in r²SCAN+rVV10 without spin, then relaxed each glass's atoms and volume at 0 K. Springs kept the hot anions from pairing. So fast a quench leaves more disorder than a real glass has, and the composition may really crystallise or unmix.", "cells": 6, "density": {"method": "The volume that VASP's r²SCAN+rVV10 gave after the learned potential's quench.", "known_error": "It was 4% from the measured density (root mean square) in 45 oxide glasses and dense films.", "g_per_cm3": 7.76}, "thermal_conductivity": {"method": "Calculated by the harmonic theory of Allen and Feldman, in r²SCAN+rVV10 without spin, by our plane-wave PAW DFT code. That relaxed each cell's atoms again at its volume, to 0.003 eV/Å, and found its force constants by perturbation theory, at 500 eV and Γ. They were interpolated to 4×4×4 wavevectors, with the long-ranged forces of the Born charges. A mode's diffusivity sums its couplings to the others by the heat flux, and we gave that sum's delta function a Gaussian's standard deviation of 1 to 1.1 meV, which is four spacings of the lower half of the modes. The modes have Bose–Einstein statistics, and the structure is frozen at every temperature. Anharmonicity, the long free paths of sound waves, any electrons' heat and a film's interfaces are left out.", "known_error": "It usually reads low, and it failed its check on films. For about 55 bulk oxide glasses at room temperature, it gave a median 0.8 of the measured value, and 0.65 to 1.1 for eight in ten. About a quarter of those were measured as diffusivities, which we multiplied by our own heat capacities. For 19 oxide and nitride films the median was 0.8 too, but that range was 0.5 to 1.6, and it predicted the changes between one laboratory's films no better than assuming none. In–Zn and In–Ga–Zn oxides read 0.45 to 0.75, and no oxide of Hf or Zr could be checked. Other temperatures are nearly unchecked, and the cold values can be much lower still, as Si₃N₄'s was at 100 K.", "numerical_tests": "In tests on three to fourteen oxide cells each, other k-points, a higher cutoff or HSE06 moved the value at 300 K by under 2%. Twice the atoms moved Al₂O₃'s by 2%, and SiO₂'s by −1 ± 8%. VASP's force constants, with our own sum, agreed within 3% in two cells.", "cautions": ["Some of these results are doubtful; see the notes after them."], "at_300_k_w_per_m_k": 0.58, "its_standard_error_over_the_cells": 0.02, "by_cell_at_300_k_w_per_m_k": {"1": 0.562, "2": 0.66, "3": 0.602, "4": 0.59, "5": 0.545, "6": 0.519}, "thermal_diffusivity_at_300_k_mm2_per_s": 0.274, "by_temperature_w_per_m_k": {"100 K": 0.31, "150 K": 0.412, "200 K": 0.486, "250 K": 0.54, "300 K": 0.58, "400 K": 0.632, "500 K": 0.662, "600 K": 0.681}, "notes_on_the_results": {"cautions": ["In cells 4, 5 and 6, some interpolated modes away from Γ are imaginary, and are left out."]}}, "minimum_thermal_conductivity": {"method": "Cahill and Pohl's formula, for comparison, with the speeds of sound from Voigt's averages of VASP's r²SCAN+rVV10 elastic constants. For those a learned potential proposed how the ions follow a strain.", "known_error": "For about 75 oxides and nitrides, the value at 300 K was a median 1.0 times the measured one, and 0.7 to 1.6 for eight in ten. Such cells' Young's moduli average about a fifth under the measured ones, so the speeds are probably a tenth low.", "longitudinal_and_transverse_speeds_km_per_s": [3.43, 1.88], "at_300_k_w_per_m_k": 0.63, "at_high_temperature_w_per_m_k": 0.66}, "thermodynamics": {"method": "Our harmonic sums over the same r²SCAN+rVV10 modes of our DFT code, at constant volume.", "known_error": "They weren't checked against measurements. They leave out anharmonicity, expansion, the glass transition and the configurational entropy.", "heat_capacity_j_per_g_k": {"100 K": 0.129, "150 K": 0.181, "200 K": 0.22, "250 K": 0.25, "300 K": 0.272, "400 K": 0.302, "500 K": 0.32, "600 K": 0.331}, "vibrational_entropy_at_300_k_j_per_k_and_mole_of_atoms": 22.8, "zero_point_energy_mev_per_atom": 67.2}, "vibrations": {"method": "Our sums over the same harmonic r²SCAN+rVV10 modes and Allen–Feldman diffusivities of our DFT code, with the cells pooled. A participation ratio is 1 where all atoms share a mode's energy equally.", "known_error": "They weren't checked against measurements. In four cells of various glasses, VASP's wavenumbers agreed within about 5 cm⁻¹ (root mean square). So small a cell describes the lowest band poorly, and overstates a localised mode's participation ratio.", "columns": ["per cent of the modes", "their mean diffusivity in mm²/s", "per cent of the conductivity at 300 K", "their mean participation ratio at Γ", "per cent of the infrared intensity at Γ, by the Born charges of every cell"], "by_wavenumber_per_cm": {"0 to 100": [15.8, 0.365, 27.6, 0.2, 1.3], "100 to 200": [17.4, 0.269, 21.7, 0.34, 5.1], "200 to 300": [15.5, 0.276, 18.3, 0.37, 14.2], "300 to 400": [13.1, 0.268, 13.5, 0.33, 13.8], "400 to 500": [10.6, 0.194, 6.9, 0.23, 11.3], "500 to 600": [6.9, 0.181, 3.5, 0.15, 16.3], "600 to 700": [8.6, 0.232, 4.5, 0.19, 24.9], "700 to 800": [4.2, 0.247, 1.9, 0.17, 8.6], "800 to 900": [4.2, 0.269, 1.6, 0.19, 3.0], "900 to 1000": [3.5, 0.117, 0.5, 0.13, 1.5], "1000 to 1100": [0.1, 0.025, 0.0, 0.05, 0.1]}}, "dielectric_response": {"method": "Perturbation theory in r²SCAN+rVV10 by our DFT code, on a shifted 2×2×2 mesh, with the ions' part from the harmonic modes at Γ. One soft mode can dominate that part in a cell, so these are medians over every cell.", "known_error": "These weren't themselves checked against measurements. In 356 oxide cells both constants were a median 2% above those of a method in VASP, whose static constant erred by about 25% against measured oxides. That one was 1.6 to 1.8 times too high for five of nine films with much La or Zr, and only 0.4 to 0.6 of the four highest measured constants, those of Nb₂O₅, SrTa₂O₆, LaLuO₃ and a bismuth borate.", "electronic_dielectric_constant": 4.29, "static_dielectric_constant": 23.4, "mean_born_charges_e": {"O": -2.46, "Pb": 3.27, "Ta": 5.94}}, "run_times": ["r²SCAN+rVV10 relaxation, perturbation theory with a field and Allen–Feldman sums in our DFT code, 6 runs (96 atoms): 566 to 644 s each on 16 vCPUs (AMD EPYC)."]}